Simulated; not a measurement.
{"formula": "Au2In3Ga", "space_group": "P-4m2", "property": "Mössbauer parameters", "of": {"nucleus": "197Au"}, "method": {"name": "r²SCAN", "program": "dft", "known_error": "Those of linear gold(I) were 11 to 38% too small, and those of square-planar gold(III) up to 1.9 mm/s off, most of all where the measured one is near zero."}, "notes": ["Spin–orbit coupling is left out, which can move the gradients at and beside Au and In. In our tests it moved some heavy elements' by next to nothing, and Bi's in Bi₂Se₃ by over half.", "The line was fitted to shifts from −1.47 to +2.45 mm/s, so one outside that range may be further off."], "values": {"sites": {"Au": {"isomer_shift_mm_per_s": null, "quadrupole_splitting_mm_per_s": -0.06}}}, "structure": {"cell": {"a": 4.575, "c": 6.477}, "sites": [["Au", "2g", 0, 0.5, 0.2598], ["In", "1a", 0, 0, 0], ["In", "1b", 0.5, 0.5, 0], ["In", "1c", 0.5, 0.5, 0.5], ["Ga", "1d", 0, 0, 0.5]], "relaxed_in": "r²SCAN", "starting_structure": "a calculated one from the Open Quantum Materials Database"}, "ground_state": {"method": "r²SCAN", "program": "dft", "energy_above_hull_meV_per_atom": 23, "magnetic_order": "none"}, "notes_on_the_results": {"notes": ["The parameters are for atoms at rest. Velocities are for the γ ray of 77.3 keV. The splitting has the sign of eQVzz, for the ground level's tabulated quadrupole moment Q of +547 mb (Stone, IAEA, INDC(NDS)-0833, 2021).", "At Au the isomer shift comes out as +3.85 mm/s.", "At Au, a coarser mesh of k-points changes the quadrupole splitting by 0.02 mm/s.", "So its gradient, in 10²¹ V/m², isn't given as a value: Vzz = −0.54 at right angles to c and η = 0.09.", "By Löwdin's projections in the DFT code, Au's d orbitals hold 9.58 electrons, and dxy + dx²−y² − (dxz + dyz)/2 − dz² is 0.00, with z along the axis of Vzz. These counts move charge from anions to cations, so they compare only between sites with like neighbours, and to about 0.03 electron. A positive imbalance makes Vzz more positive, but uneven p orbitals, which aren't counted, often outweigh it.", "The isomer shift is against a source in Pt, from the density at the nucleus by a straight line that is fitted to the measured shifts of 12 sites. It misses those by nearly a fifth of their range, so the shift isn't given as a value."]}, "run_times": {"this_property": ["r²SCAN single point with electric field gradients (6 atoms, 2,916 k-points): 84 s on 4 vCPUs (Intel Xeon).", "r²SCAN single point with electric field gradients on a coarser k-mesh as a check (6 atoms, 1,372 k-points): 24 s on 4 vCPUs (Intel Xeon).", "r²SCAN single point (6 atoms, 640 k-points): 23 s on 4 vCPUs (AMD EPYC).", "Together these used 8.7 vCPU-minutes."]}}